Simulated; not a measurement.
{"step": "Ir(acac)(CO)2* + H* → Ir(CO)2* + Hacac*", "abbreviations": {"Hacac": "acetylacetone (enol), C5H8O2", "acac": "acetylacetonate, C5H7O2"}, "face": "IrAl(110)", "about": "Part of a network of reactions for the thermal atomic layer deposition of IrAl on itself. The slab was cut from the crystal at rev-vdW-DF2's lattice (a = 3.006 Å), and is 6.5 Å thick, with its lowest 50% of atoms held and Al and Ir outermost. In rev-vdW-DF2 it had the lowest surface energy, by only 1 to 3%, of 8 endings of 5 low-index faces that aren't polar, each in its smallest cell, at chemical potentials midway between those of the film's equilibria with its two neighbouring solids. In rev-vdW-DF2's tests of this slab with Cl, CO and an adatom, a finer k-mesh than the energies' moved an energy of adsorption by up to 0.04 eV (2.2%), a wider cell (where the site was the same) by 0.02 eV (1.0%), and more held layers by 0.08 eV (4.1%), where the percentages are of those energies' mean size.", "method": "Plane-wave PAW DFT in our DFT code. rev-vdW-DF2 made the structures and vibrations, from starts that learned potentials proposed, and r²SCAN+rVV10, optB88-vdW and RPBE are single points on those structures. optB88-vdW is close kin to rev-vdW-DF2, so their agreement shows little, and RPBE has no dispersion, so it binds large fragments too weakly. A star marks what is adsorbed. Each fragment is alone in its cell on a clean face, where a film that grows is crowded and rough. Energies are electronic, with no zero-point energy unless they say so. The slab is Al56Ir56, with its lowest 56 atoms held, in a cell of 1.79 nm² by 25 Å, with a dipole correction. Its k-mesh is 2×2 shifted for structures and 2×2 shifted for energies, which are extrapolated from a Gaussian smearing of 0.2 eV. Each energy had a search for lower electronic states. rev-vdW-DF2's also tested for a magnet, and the other methods have spin only where it found one. Wavenumbers are with the slab held still, so by the reduced mass the stretch of a bond to one of its atoms is too low, by up to about half where that atom is much the lighter. Reactants and products are each at their lowest found, and apart, from runs that aren't among those timed here. For a metal complex that any cycle doses, a whole silane, H2, O2, O3 and N2O, that is only among the forms in which it lands from the gas. Atoms count as bonded within 1.22 times the sum of their covalent radii plus 0.1 Å, and hollows of different stacking aren't told apart.", "search": "The learned potential PET-MAD began 32 scans, and refined the lowest, which it also tried at 24 other places. Another learned potential climbed from 32 copies of the lowest tops. DFT tried 1 of the lowest paths, and a lower one may exist. Moves between sites and conformers are taken to be faster than the step. One calculator jumped between all these structures, which is the likely cause of any warning on its trajectory's energy.", "known_errors": ["Against 15 barriers of small molecules on Ru, Rh, Ir and NiAl, derived from measurements (three are those of functionals that match molecular beams, one of them RPBE), the mean absolute error was 0.41 eV (46% of the mean size) in rev-vdW-DF2, 0.50 (55%) in r²SCAN+rVV10, 0.35 (39%) in optB88-vdW and 0.16 (18%) in RPBE. On average rev-vdW-DF2 put the 7 from the gas 0.56 eV (77%) too low, the 5 splittings on the surface 0.29 eV (31%) too low and the 3 recombinations 0.28 eV (22%) too high. In rev-vdW-DF2, 29 differences between them of over 0.2 eV (0.87 on average) were 58% off, and 86% had the right sign. So rev-vdW-DF2 missed our pass mark (0.2 eV and 25%, with differences under 50% off and 85% right in sign). RPBE met it. Trends between faces are barely tested. No measured case had a halogen, a precursor or a large ligand, or was on Mo or a silicide.", "In all 26 whole reactions that were checked against tabulated enthalpies (of metal halides, carbonyls and RuO₄), all four methods put the way from the gaseous precursor to the film too far uphill, by a mean 1.6 to 1.9 eV a molecule (47% to 57% of the mean size). Their spread doesn't show this error, and how it's shared among the steps is unknown.", "A random 162 steps were searched again on PET-MAD alone, about three times as hard and from another seed. In rev-vdW-DF2 its top was over 0.1 eV lower (about 14% of a typical barrier) in 24, and that much higher in 11. Only 10 of the lower ones were converged saddles that lead to the products, and those were at most 0.5 eV lower.", "As a test of the program alone, VASP made r²SCAN+rVV10 single points on the same structures for 1099 steps of smaller fragments without spin. Its barriers differed from our DFT code's by a mean 0.004 eV (0.6% of their mean size), and by at most 0.03."], "outcome": "The top is a saddle that was converged on DFT's forces, with a negative curvature along its mode. DFT relaxations from its two sides gave the structures before and after it. Those could stop at 0.05 eV/Å, so either may be a shelf and no true minimum. It's the highest point of a path of several stages, not all of which DFT followed.", "top_above_the_reactants_eV": {"rev-vdW-DF2": 1.39, "r²SCAN+rVV10": 1.51, "optB88-vdW": 1.46, "RPBE": 1.94, "range": "0.55 eV, 35% of their mean size (0.12 eV without RPBE)"}, "reaction_energy_eV": {"rev-vdW-DF2": 0.03, "r²SCAN+rVV10": 0.12, "optB88-vdW": 0.0, "RPBE": 0.31, "range": "0.31 eV, 270% of their mean size (0.12 eV without RPBE)", "signs": "too near zero to tell"}, "rates": {"about": "By transition-state theory, at kT/h over the highest in free energy of the top and the two sides, with no tunnelling, diffusion or count of equivalent paths. Where two fragments meet, a constant is per site, and is to be multiplied by both coverages. The adsorbate's atoms vibrate harmonically on a rigid slab, with imaginary modes and those under 50 cm⁻¹ raised to that, which understates the entropy of what is loosely bound.", "°C": [200, 300, 400], "forward": {"rev-vdW-DF2_zero_point_change_to_the_top_eV": -0.09, "rev-vdW-DF2_prefactor_over_the_top_at_300_°C_per_s": "5.1e+11", "log10_rate_constant_per_s": {"rev-vdW-DF2": [-2.1, 0.3, 2.0], "r²SCAN+rVV10": [-3.4, -0.8, 1.1], "optB88-vdW": [-2.9, -0.3, 1.5], "RPBE": [-8.0, -4.5, -2.1], "range": [5.9, 4.8, 4.1], "range_without_RPBE": [1.3, 1.1, 0.9]}}, "backward": {"rev-vdW-DF2_zero_point_change_to_the_top_eV": -0.19, "rev-vdW-DF2_prefactor_over_the_top_at_300_°C_per_s": "3.2e+12", "log10_rate_constant_per_s": {"rev-vdW-DF2": [-0.1, 2.1, 3.7], "r²SCAN+rVV10": [-0.3, 2.0, 3.6], "optB88-vdW": [-1.1, 1.3, 3.0], "RPBE": [-2.9, -0.1, 1.8], "range": [2.8, 2.2, 1.9], "range_without_RPBE": [1.0, 0.8, 0.7]}}}, "in_rev-vdW-DF2": {"apart": {"Ir(acac)(CO)2*": "Ir to 1 Al and 2 Ir; C to 1 Ir (×2)", "H*": "H to 1 Ir", "Ir(CO)2*": "Ir to 2 Al and 2 Ir", "Hacac*": "O to 1 Al (×2); C to 1 Ir (×2)"}, "along_the_path": {"before": {"eV_against_the_top_on_the_structures_mesh": -1.1, "parting_Ir1–O15_Å": 2.27, "forming_O7–H20_Å": 2.53, "bonded": "Ir to 1 Al and 2 Ir; C to 1 Ir (×3); O to 1 Al and 1 Ir; H to 1 Ir"}, "top": {"eV_against_the_top_on_the_structures_mesh": 0.0, "parting_Ir1–O15_Å": 2.19, "forming_O7–H20_Å": 1.29, "bonded": "Ir to 1 Al and 2 Ir; C to 1 Al and 1 Ir; O to 1 Al; C to 1 Ir (×2); H to 1 Ir"}, "after": {"eV_against_the_top_on_the_structures_mesh": -0.39, "parting_Ir1–O15_Å": 2.2, "forming_O7–H20_Å": 0.99, "bonded": "Ir to 1 Al and 2 Ir; C to 1 Ir (×3); O to 1 Al"}}, "at_the_top": {"bonds_to_the_slab_Å": {"Ir1–Al(s)": [2.45], "Ir1–Ir(s)": [2.61, 2.78], "C6–Ir(s)": [2.22], "C6–Al(s)": [2.54], "O7–Al(s)": [1.88], "C8–Ir(s)": [2.26], "C16–Ir(s)": [1.96], "H20–Ir(s)": [1.96]}, "own_bonds_Å": {"C2–C6": 1.52, "C6–O7": 1.43, "C6–C8": 1.52, "C8–C10": 1.47, "C10–C11": 1.51, "Ir1–O15": 2.19, "C10–O15": 1.27, "Ir1–C16": 2.16, "C16–O17": 1.18, "Ir1–C18": 1.85, "C18–O19": 1.16}, "bader_charge_e": -1.3, "bader_charges_e": {"Ir1": 0.0, "C2": 0.04, "C6": 0.33, "O7": -1.15, "C8": -0.11, "C10": 0.81, "C11": 0.0, "O15": -1.1, "C16": 0.8, "O17": -1.07, "C18": 0.91, "O19": -1.1}, "work_function_eV": {"clean": 5.18, "with_it": 5.05}, "d_band_centre_of_the_bonded_atoms_when_clean_eV": -1.7, "largest_move_of_a_slab_atom_Å": 0.22, "wavenumbers_cm-1": "1301i 45 62 71 76 86 110 130 133 139 148 182 192 203 227 255 266 307 319 368 394 411 419 451 463 472 486 519 541 583 644 788 836 918 958 961 969 997 1017 1072 1126 1141 1164 1314 1332 1347 1406 1414 1418 1422 1457 1836 1974 2914 2931 2987 2992 2996 3026 3028", "structure_Å": "Ir1 0.00 0.00 1.90; C2 5.70 0.53 3.00; H3 5.11 0.59 3.93; H4 6.21 1.49 2.85; H5 6.47 -0.25 3.12; C6 4.77 0.21 1.85; O7 3.75 1.20 1.74; C8 4.06 -1.13 1.97; H9 4.76 -1.90 2.32; C10 2.76 -1.28 2.64; C11 2.38 -2.63 3.21; H12 2.25 -2.51 4.29; H13 3.14 -3.39 3.02; H14 1.42 -2.96 2.79; O15 1.97 -0.31 2.81; C16 0.77 2.02 1.90; O17 0.95 2.64 2.88; C18 -0.99 -1.19 2.92; O19 -1.64 -1.87 3.59; H20 4.00 2.35 1.22; Al(s) 0.96 -1.04 -0.10; Ir(s) -1.60 0.08 -0.16; Ir(s) 0.79 1.82 -0.05; Al(s) 3.22 0.90 -0.04; Ir(s) 5.78 -0.04 -0.11; Ir(s) 3.45 -1.76 -0.11; Ir(s) 3.42 3.53 -0.22"}}, "notes": ["Whatever has over nine atoms other than H is in a wider cell than the rest. Each energy is taken against its own cell's clean slab."], "run_times": ["a search for a fragment's poses with the learned potential PET-MAD (131 atoms): 1,719 s on 16 vCPUs (Intel Xeon).", "a search for a step's saddles with the learned potential PET-MAD (132 atoms): 3,264 s on 16 vCPUs (AMD EPYC).", "rev-vdW-DF2 search for a saddle and its ends in our DFT code, with the learned potential PET-MAD choosing the steps (132 atoms): 787 s on 16 vCPUs (AMD EPYC).", "rev-vdW-DF2 relaxation of a slab in our DFT code (112 atoms): 81 s on 16 vCPUs (AMD EPYC).", "rev-vdW-DF2 single point on a slab in our DFT code, with a search for lower electronic states, 3 runs (112 to 132 atoms): 57 to 543 s each on 16 vCPUs (AMD EPYC).", "r²SCAN+rVV10 single point on a slab in our DFT code, with a search for lower electronic states, 2 runs (112 to 132 atoms): 205 to 245 s each on 16 vCPUs (AMD EPYC).", "optB88-vdW single point on a slab in our DFT code, with a search for lower electronic states, 2 runs (112 to 132 atoms): 61 to 75 s each on 16 vCPUs (AMD EPYC).", "RPBE single point on a slab in our DFT code, with a search for lower electronic states, 2 runs (112 to 132 atoms): 48 to 50 s each on 16 vCPUs (AMD EPYC).", "searches for saddles and their ends with a learned potential, and not DFT (132 atoms): 15 s on one shared H100.", "rev-vdW-DF2 force constants of an adsorbate by finite differences in our DFT code, 4 runs (132 atoms): 754 to 965 s each on 16 vCPUs (AMD EPYC)."]}